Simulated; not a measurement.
{"series": "Cu through graphene with no defect, under biaxial tension", "what_changes": "the strain", "about": "These values are gathered from the members' own records, and the series may have further members that aren't given here. A pair of members is compared in the methods that have both. The methods disagree on it if two put it in opposite orders, each by more than any stated margin, and it's otherwise too close to tell if one is within that margin. Signs are counted likewise. A percentage is null where the mean size is within the margin. Agreement between methods doesn't show that they're right.", "quantities": [{"quantity": "the barrier for one neutral atom to pass through, from where it lands on the upper face (0 where it falls into the opening; a low one can hide a deep trap, as it leaves out the energy to get away), in eV", "methods_and_checks": ["Plane-wave PAW DFT in our DFT code, on a neutral, free-standing sheet. r²SCAN+rVV10 (in TaS₂ and NbS₂, rev-vdW-DF2) relaxed the minima and paths, which the learned potential PET-MAD-S 1.6 proposed, and the other functionals are single points at its structures. The barriers are unchecked, as we found no measured one for a metal's passage through a known opening. Against related measurements, mostly on supported sheets or bulk crystals, r²SCAN+rVV10 missed two of our marks. Taking a top under the free atom's energy plus 0.3 eV as passable, it gave 4 of 5 reported outcomes (3 of them inferred with DFT's help), but not the only one that was blocked, Au at bilayer silica. For K on graphene it gave a binding 46% (0.46 eV) stronger, and a height just over 7% lower, than those on graphite, against marks of 25% and 7%. It met our marks on 6 bond lengths in graphene's holes (1.2% off on average; 4 are EXAFS fits of N-doped carbon powders) and on adatoms' sites and magnetism (5 of 6 right, but not Co's site). The search can miss a lower path or minimum. A second one, with other random starts and twice the effort, moved 5 of 58 random cases' barriers by over 0.1 eV: one down by 0.4 eV (53%), and four up by 8 to 14%. Another learned potential led DFT to a barrier over 0.1 eV lower in 2 of 27 (by 4 to 5%), and to such a deeper minimum in 1 of 28 (by 7% of its binding). Cells about twice as large moved 10 barriers by 0.05 eV on average (1.5% of their mean, but 45% of the smallest), and their binding energies by up to 7%, though the cases that depend most on the k-mesh weren't among them. In 4 cases VASP, on the same structures, differed by up to 0.02 eV in the barrier (at most 8%) and up to 0.13 eV in the binding energy (29% of that one)."], "members": [{"member": "0%", "r²SCAN+rVV10": 8.56, "HSE06+rVV10": 9.47, "rev-vdW-DF2": 8.3, "RPBE": 8.11}, {"member": "2%", "r²SCAN+rVV10": 8.22, "HSE06+rVV10": 8.96, "rev-vdW-DF2": 8.18, "RPBE": 8.27}, {"member": "4%", "r²SCAN+rVV10": 6.72, "HSE06+rVV10": 7.22, "rev-vdW-DF2": 7.01, "RPBE": 7.36}, {"member": "6%", "r²SCAN+rVV10": 4.32, "HSE06+rVV10": 4.69, "rev-vdW-DF2": 4.74, "RPBE": 5.17}], "agreement": {"margin": 0.1, "all methods": {"on_each_member's_sign": {"agree": 4, "disagree": 0}, "on_each_pair's_order": {"agree": 5, "disagree": 1}}, "HSE06+rVV10 against r²SCAN+rVV10": {"on_each_member's_sign": {"agree": 4, "disagree": 0}, "on_each_pair's_order": {"agree": 6, "disagree": 0}, "mean_difference": 0.63, "mean_absolute_difference_as_percent_of_the_mean_size": 9.1, "mean_absolute_difference_in_changes_between_members_as_percent_of_their_mean_size": 13.1}, "rev-vdW-DF2 against r²SCAN+rVV10": {"on_each_member's_sign": {"agree": 4, "disagree": 0}, "on_each_pair's_order": {"agree": 6, "disagree": 0}, "mean_difference": 0.102, "mean_absolute_difference_as_percent_of_the_mean_size": 3.6, "mean_absolute_difference_in_changes_between_members_as_percent_of_their_mean_size": 16.7}, "RPBE against r²SCAN+rVV10": {"on_each_member's_sign": {"agree": 4, "disagree": 0}, "on_each_pair's_order": {"agree": 5, "disagree": 1}, "mean_difference": 0.272, "mean_absolute_difference_as_percent_of_the_mean_size": 7.2, "mean_absolute_difference_in_changes_between_members_as_percent_of_their_mean_size": 31.6}}}, {"quantity": "the atom's binding energy in the deepest minimum that was found at the opening with the sheet's atoms in their places, from the free atom (positive where it binds), in eV", "methods_and_checks": ["Plane-wave PAW DFT in our DFT code, on a neutral, free-standing sheet. r²SCAN+rVV10 (in TaS₂ and NbS₂, rev-vdW-DF2) relaxed the minima and paths, which the learned potential PET-MAD-S 1.6 proposed, and the other functionals are single points at its structures. The barriers are unchecked, as we found no measured one for a metal's passage through a known opening. Against related measurements, mostly on supported sheets or bulk crystals, r²SCAN+rVV10 missed two of our marks. Taking a top under the free atom's energy plus 0.3 eV as passable, it gave 4 of 5 reported outcomes (3 of them inferred with DFT's help), but not the only one that was blocked, Au at bilayer silica. For K on graphene it gave a binding 46% (0.46 eV) stronger, and a height just over 7% lower, than those on graphite, against marks of 25% and 7%. It met our marks on 6 bond lengths in graphene's holes (1.2% off on average; 4 are EXAFS fits of N-doped carbon powders) and on adatoms' sites and magnetism (5 of 6 right, but not Co's site). The search can miss a lower path or minimum. A second one, with other random starts and twice the effort, moved 5 of 58 random cases' barriers by over 0.1 eV: one down by 0.4 eV (53%), and four up by 8 to 14%. Another learned potential led DFT to a barrier over 0.1 eV lower in 2 of 27 (by 4 to 5%), and to such a deeper minimum in 1 of 28 (by 7% of its binding). Cells about twice as large moved 10 barriers by 0.05 eV on average (1.5% of their mean, but 45% of the smallest), and their binding energies by up to 7%, though the cases that depend most on the k-mesh weren't among them. In 4 cases VASP, on the same structures, differed by up to 0.02 eV in the barrier (at most 8%) and up to 0.13 eV in the binding energy (29% of that one)."], "members": [{"member": "0%", "r²SCAN+rVV10": 0.63, "HSE06+rVV10": 0.25, "rev-vdW-DF2": 0.38, "RPBE": -0.1}, {"member": "2%", "r²SCAN+rVV10": 0.69, "HSE06+rVV10": 0.31, "rev-vdW-DF2": 0.44, "RPBE": -0.04}, {"member": "4%", "r²SCAN+rVV10": 0.78, "HSE06+rVV10": 0.38, "rev-vdW-DF2": 0.53, "RPBE": 0.04}, {"member": "6%", "r²SCAN+rVV10": 0.88, "HSE06+rVV10": 0.49, "rev-vdW-DF2": 0.63, "RPBE": 0.15}], "agreement": {"margin": 0.1, "all methods": {"on_each_member's_sign": {"agree": 1, "disagree": 0, "too_close_to_tell": 3}, "on_each_pair's_order": {"agree": 3, "disagree": 0, "too_close_to_tell": 3}}, "HSE06+rVV10 against r²SCAN+rVV10": {"on_each_member's_sign": {"agree": 4, "disagree": 0}, "on_each_pair's_order": {"agree": 3, "disagree": 0, "too_close_to_tell": 3}, "mean_difference": -0.388, "mean_absolute_difference_as_percent_of_the_mean_size": 52.0, "mean_absolute_difference_in_changes_between_members_as_percent_of_their_mean_size": 8.3}, "rev-vdW-DF2 against r²SCAN+rVV10": {"on_each_member's_sign": {"agree": 4, "disagree": 0}, "on_each_pair's_order": {"agree": 3, "disagree": 0, "too_close_to_tell": 3}, "mean_difference": -0.25, "mean_absolute_difference_as_percent_of_the_mean_size": 33.6, "mean_absolute_difference_in_changes_between_members_as_percent_of_their_mean_size": 0.0}, "RPBE against r²SCAN+rVV10": {"on_each_member's_sign": {"agree": 1, "disagree": 0, "too_close_to_tell": 3}, "on_each_pair's_order": {"agree": 3, "disagree": 0, "too_close_to_tell": 3}, "mean_difference": -0.732, "mean_absolute_difference_as_percent_of_the_mean_size": 98.3, "mean_absolute_difference_in_changes_between_members_as_percent_of_their_mean_size": 3.6}}}]}